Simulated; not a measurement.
{"formula": "PtCuAg2", "space_group": "P4mm", "property": "relaxed structure and formation energy", "method": {"name": "r²SCAN", "program": "our DFT code", "known_error": "On alloys and other crystals with few anions or none in our tests, it missed measured formation enthalpies by 0.05 eV per atom and volumes by 1.5% on average. Its competing phases and elements may have used any of our builds. Put on one zero, their energies agreed within 0.13 meV per atom in nine of ten, but about one magnetic run in fifty ended in another state."}, "notes": ["A learned potential took the relaxation's first steps, and DFT finished it. No distortion of lower symmetry was looked for, except any that an order of spins or orbitals brings, so the crystal may be unstable against one.", "The values with spin–orbit coupling rest on a further run, with no atom moved. All the others leave it out. In our tests on six compounds, our DFT code and VASP differed by 0.01 eV per atom on average in the coupling's effect on the formation energy.", "The hull is built from a list of measured and predicted phases of these elements, in the same method. Most of those were relaxed by a learned potential and then loosely by DFT, which in a few left the potential's cell as it was.", "In our tests the cohesive energies of 22 transition metals missed by 0.4 eV per atom on average, and a compound carries its elements' errors in proportion.", "The states at the Fermi level are averaged over about 0.1 eV.", "A label such as Ag1 counts that element's sites, in the structure's order.", "The formation energy is relative to fcc Pt, fcc Cu and fcc Ag.", "Our list of phases has no other structure of this formula, so none was compared."], "values": {"formation_energy_eV_per_atom": -0.038, "energy_above_hull_meV_per_atom": 55, "cohesive_energy_eV_per_atom": 3.87, "band_gap_eV": 0.0, "states_at_fermi_level_per_eV_per_atom": 0.32, "unenhanced_sommerfeld_coefficient_mJ_per_K2_per_mol_of_atoms": 0.75, "density_g_per_cm3": 12.9, "volume_Å3_per_atom": 15.26, "magnetic_order": "none", "formation_energy_with_spin_orbit_eV_per_atom": -0.026, "band_gap_with_spin_orbit_eV": 0.0, "states_at_fermi_level_with_spin_orbit_per_eV_per_atom": 0.33, "dimensions_of_bonding": 3, "is_polar": true, "nearest_neighbours_Å": {"Pt–Cu": 2.59, "Cu–Ag": 2.69, "Ag–Ag": 2.84}, "neighbours": {"Pt": "4 Cu at 2.59 Å, 4 Pt at 2.84 Å and 4 Ag at 2.86 Å [cuboctahedron]", "Cu": "4 Pt at 2.59 Å, 4 Ag at 2.69 Å and 4 Cu at 2.84 Å [cuboctahedron]", "Ag1": "4 Cu at 2.69 Å and 8 Ag (4 at 2.84 and 4 at 2.91 Å) [cuboctahedron]", "Ag2": "8 Ag (4 at 2.84 and 4 at 2.91 Å) and 4 Pt at 2.86 Å [cuboctahedron]"}, "lowest_mixture_of_other_formulas": [{"formula": "PtCu", "space_group": "R-3m", "share_of_atoms": 0.5, "formation_energy_eV_per_atom": -0.184, "structure_is_from": "the Materials Project"}, {"formula": "Ag", "share_of_atoms": 0.5}], "energy_above_that_mixture_meV_per_atom": 55}, "structure": {"cell": {"a": 2.843, "c": 7.551}, "sites": [["Pt", "1a", 0, 0, 0], ["Cu", "1b", 0.5, 0.5, 0.2158], ["Ag", "1a", 0, 0, 0.4524], ["Ag", "1b", 0.5, 0.5, 0.7306]], "relaxed_in": "r²SCAN", "before_relaxation": {"source": "a calculated one from the Alexandria database", "space_group": "P4mm", "cell": {"a": 2.847, "c": 7.816}, "sites": [["Pt", "1a", 0, 0, 0], ["Cu", "1b", 0.5, 0.5, 0.2168], ["Ag", "1a", 0, 0, 0.4554], ["Ag", "1b", 0.5, 0.5, 0.7329]]}}, "notes_on_the_results": {"notes": ["No lower state came from starting with parallel spins."]}, "run_times": {"relaxation_and_ground_state": ["The learned potential PET-MAD, first guess at the structure, which DFT may not use (4 atoms): 13 s on 4 vCPUs (AMD EPYC).", "Our DFT code, r²SCAN single point, 4 runs (4 atoms): from 6 s (128 k-points, spin-polarised) to 10 s (486 k-points, spin-polarised, light settings) on 4 vCPUs (AMD EPYC), summing to 33 s.", "Our DFT code, r²SCAN relaxation (4 atoms, 588 k-points, 5 steps): 12 s on 4 vCPUs (AMD EPYC).", "Our DFT code, r²SCAN relaxation (4 atoms, 3,468 k-points, 6 steps): 16 s on 16 vCPUs (AMD EPYC).", "Our DFT code, r²SCAN single point with band energies (4 atoms, 726 k-points, bands at 288 k-points): 17 s on 4 vCPUs (AMD EPYC).", "Our DFT code, r²SCAN single point with density of states (4 atoms, 2,250 k-points): 20 s on 4 vCPUs (AMD EPYC).", "Our DFT code, r²SCAN+SOC single point with density of states (4 atoms, 2,250 k-points): 20 s on 16 vCPUs (AMD EPYC).", "Together these used 16 vCPU-minutes."]}}